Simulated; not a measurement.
{"formula": "Fe5Ni6Ga", "space_group": "Immm", "property": "magnetic moments under pressure", "method": {"name": "r²SCAN, from cells of slightly less and more volume with the shape and atoms relaxed, at 0 K", "program": "dft", "known_error": "In our tests of r²SCAN on three strongly magnetic metals, the net moment's fall with pressure was within 12% of the measured one in two of them, but three times too small in YFe₂, and in 29 crystals whose d ln m/d ln V was 1 or more, another meta-GGA found no magnetic order in half, and typically differed by a factor of two in the rest."}, "notes": ["The remaining notes are on the crystal's structure and ground state.", "r²SCAN puts the magnetic metals Cr, Fe and Co too low in energy beside many of their compounds, so one that has been made can seem unstable, most of all where that element is among its competing phases.", "r²SCAN can give a metal moments that are too large, or that the real one lacks, and can choose the wrong order."], "values": {"log_moment_slope_with_log_volume": 0.6, "hydrostatic_bulk_modulus_GPa": 185}, "structure": {"cell": {"a": 3.604, "b": 6.95, "c": 10.857}, "sites": [["Fe", "2a", 0, 0, 0], ["Fe", "4i", 0, 0, 0.3242], ["Fe", "4j", 0.5, 0, 0.1604], ["Ni", "4h", 0, 0.2423, 0.5], ["Ni", "8l", 0, 0.2534, 0.1679], ["Ga", "2d", 0.5, 0, 0.5]], "relaxed_in": "r²SCAN", "starting_structure": "a calculated one from the Alexandria database"}, "ground_state": {"method": "r²SCAN", "program": "dft", "energy_above_hull_meV_per_atom": 16, "magnetic_order": "ferromagnetic"}, "notes_on_the_results": {"notes": ["With 2% less and more volume (steps of 0.02 in ln V), and the shape and atoms relaxed, in the same magnetic order, the pressure changes by +3.85 and −3.54 GPa, which is a bulk modulus of 185 GPa. Each 1% of volume changes a by 0.39%, b by 0.20% and c by 0.41%.", "The integral of the spin density's size, which is 1.75 μB per atom, changes by −1.25% when squeezed and by +1.16% when stretched, so d ln m/d ln V is 0.60. The net moment changes by −0.214 and +0.190 μB per formula unit."]}, "run_times": {"this_property": ["r²SCAN relaxation in a fixed cell, 8 runs (12 atoms, 675 k-points, spin-polarised): from 21 s (3 steps) to 1.8 min (4 steps) on 16 vCPUs, summing to 7.5 min."]}}